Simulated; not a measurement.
{"formula": "Ni2AuSn", "space_group": "Pmmn", "property": "orbital make-up of the electronic states", "method": {"name": "r²SCAN, with Löwdin's projections of the states", "program": "our DFT code", "known_error": "In our tests on 61 crystals, our DFT code and VASP agreed within 0.05 eV on a centre and 1 point on a share nine times in ten, but another choice of orbitals often changes a share by 10 to 60% of itself, and typically moves a centre by 0.1 eV, or by 0.3 for an early metal's d and 0.7 for a metal's p."}, "notes": ["Our DFT code projects the states on free atoms' orbitals, made orthogonal by Löwdin's method, and our own script averages over energy, so counts and shares are approximate.", "A shell's centre is the mean energy of the middle 80% of its filled states, over all its element's atoms, and its marks are the means around their 10% and 90% points. Its count includes its share of the bonds, so a formally empty shell has one too.", "Energies are from the Fermi level, and states are counted down to −12 eV, or −17 for Sn 5s and Sn 5p. A shell may have gaps between its marks, so its centre is a mean and needn't be a level. Weight in a distant band can pull a mark far out, and the centre too.", "Densities of states are of both spins, and are converged to about 5%, except beside narrow peaks and in dips. Those at the Fermi level are averaged over about 0.1 eV, so beside a steep edge they take in its tail.", "The rest of the states lies in shells that aren't named, such as most elements' outer s, or in no orbital, as between the atoms. Most metals' empty p shells aren't projected on, so their neighbours' counts and shares take in part of that weight.", "These states are calculated without spin–orbit coupling, which would split Au 5d and Sn 5p."], "structure": {"origin_choice": 2, "cell": {"a": 4.389, "b": 5.907, "c": 4.454}, "sites": [["Ni", "4e", 0.25, 0.0002, 0.2089], ["Au", "2a", 0.25, 0.25, 0.7164], ["Sn", "2b", 0.25, 0.75, 0.7233]], "relaxed_in": "r²SCAN", "starting_structure": "a calculated one from the Alexandria database"}, "values": {"filled_shells": {"Ni 3d": {"electrons_per_atom": 9.0, "centre_eV": -1.59, "lower_mark_eV": -3.4, "upper_mark_eV": -0.7}, "Au 5d": {"electrons_per_atom": 9.6, "centre_eV": -5.27, "lower_mark_eV": -6.4, "upper_mark_eV": -2.5}, "Sn 5s": {"electrons_per_atom": 1.5, "centre_eV": -8.54, "lower_mark_eV": -10.5, "upper_mark_eV": -3.3}, "Sn 5p": {"electrons_per_atom": 3.1, "centre_eV": -4.41, "lower_mark_eV": -7.2, "upper_mark_eV": -1.3}}, "states_at_the_fermi_level_per_eV_per_atom": 0.51, "mean_states_per_eV_per_atom_in_ranges_from_the_fermi_level": {"−1.5 to 0 eV": 1.6, "−0.3 to 0 eV": 0.63, "0 to 0.3 eV": 0.46, "0 to 1.5 eV": 0.35}, "shares_at_the_fermi_level_percent": {"Ni 3d": 63, "Sn 5p": 17, "Au 5d": 6, "Sn 5s": 3, "the rest": 12}, "states_at_the_fermi_level_per_eV_per_atom_of_its_element": {"Ni 3d": 0.64, "Au 5d": 0.12, "Sn 5s": 0.06, "Sn 5p": 0.35}}, "ground_state": {"method": "r²SCAN", "program": "our DFT code", "energy_above_hull_meV_per_atom": 76, "magnetic_order": "none"}, "notes_on_the_results": {"notes": ["Within 1.5 eV of the Fermi level the density of states, per eV and atom and averaged over about 0.1 eV, is highest (3.07) at −1.00 eV. It stays above half of that from −2.18 to −0.78 eV, which reaches beyond those 1.5 eV. Within 1.5 eV of the Fermi level it is lowest (0.26) at the upper end of that range."]}, "run_times": {"this_property": ["Our DFT code, r²SCAN single point with density of states (8 atoms, 384 k-points, 2,475-point k-mesh for the density of states): 15 s on 16 vCPUs (AMD EPYC)."]}}